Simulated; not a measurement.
{"formula": "BaPr2In2O7", "space_group": "P4_2/mnm", "property": "refractive index and optical absorption", "method": {"name": "r²SCAN by independent particles, moved to HSE06's gap, without excitons, local fields, phonons or spin–orbit coupling", "program": "our DFT code", "known_error": "We have no test with 4f electrons held in the core, and in our tests on 54 other crystals with direct gaps over 1.2 eV, it missed the refractive index measured below the gap by 3% on average."}, "notes": ["The 4f electrons of Pr are held in the core, so every transition from or to them is missing, and the real crystal can absorb light below these onsets.", "Spin–orbit coupling, which is left out, may lower the onsets.", "The remaining notes are on the crystal's structure and ground state.", "Pr is calculated as trivalent, with its 4f electrons held in the core, so their moment and levels are left out. Its PAW file is pslibrary's, regenerated with an added f projector that was set by agreement with VASP.", "Pr's filled 4f level can really lie above the anions' bands, and narrow the gap greatly.", "The gap in r²SCAN is usually too narrow, unless a real 4f level lies inside it."], "structure": {"cell": {"a": 5.926, "c": 20.67}, "sites": [["Ba", "4f", 0.241, 0.241, 0], ["Pr", "8j", 0.2237, 0.2237, 0.1847], ["In", "8j", 0.2417, 0.2417, 0.398], ["O", "4e", 0, 0, 0.0913], ["O", "4e", 0, 0, 0.366], ["O", "4g", 0.2971, 0.7029, 0], ["O", "8h", 0, 0.5, 0.1153], ["O", "8j", 0.3165, 0.3165, 0.2898]], "relaxed_in": "r²SCAN", "starting_structure": "a calculated one from the Materials Project"}, "values": {"refractive_index_at_long_wavelengths": 2.01, "electronic_permittivity": 4.05, "refractive_index_at_589_nm": 2.06, "refractive_index_at_589_nm_by_polarisation": {"across c": 2.05, "along c": 2.07}, "birefringence_at_long_wavelengths": 0.016, "birefringence_at_589_nm": 0.017, "abbe_number": 34, "onset_of_direct_absorption_at_1_per_μm_eV": 4.58, "onset_above_band_gap_eV": 0.55, "onset_of_direct_absorption_at_10_per_μm_eV": 5.24, "direct_absorption_at_589_nm_per_μm": 0, "efficiency_of_an_ideal_solar_cell_0.5_μm_thick_by_direct_absorption_percent": 0.0}, "ground_state": {"method": "r²SCAN", "program": "our DFT code", "energy_above_hull_meV_per_atom": 0, "magnetic_order_without_4f_moments": "none"}, "notes_on_the_results": {"notes": ["Every transition is moved up by 0.82 eV, which makes the least direct gap 4.03 eV, as in HSE06. That is also its band gap.", "The transition across r²SCAN's least direct gap, at Γ, is forbidden or nearly so: its Kane energy 2|p|²/m is under 0.01 eV. The first transition at that point whose mean Kane energy is 1 eV or more lies 0.55 eV higher.", "Direct absorption that is under 1 per μm, but can still matter in a thick piece, begins at the least direct gap of 4.03 eV.", "The polarisations' onsets lie close together: their spread, from where one reaches 1 per μm to where all do, is 0.05 eV.", "Up to 11 eV, the mean ε₂, smoothed by 0.1 eV, has a peak of 6.2 at 7.3 eV.", "The onsets share the error of HSE06's gap. In our tests on crystals other than halides to which it gave 4 to 6 eV, HSE06 missed 14 measured band gaps by 0.4 eV on average, nearly always too narrow, and 28 edges of absorption by as much, either way."]}, "run_times": {"this_property": ["Our DFT code, HSE06 single point with band energies (48 atoms, 16 k-points, bands at 3 k-points): 5.6 min on 32 vCPUs (AMD EPYC).", "Our DFT code, r²SCAN single point with independent-particle optics (48 atoms, 32 k-points, 16-point k-mesh for the optics, 411 bands, k·p interpolation between the k-points): 3.9 min on 4 vCPUs (AMD EPYC).", "Our DFT code, r²SCAN single point with independent-particle optics (48 atoms, 32 k-points, 1 k-point for the optics, 137 empty bands): 41 s on 16 vCPUs (AMD EPYC).", "Together these used 3.4 vCPU-hours."]}}